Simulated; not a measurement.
{"formula": "MgO", "space_group": "Fm-3m", "property": "sound speeds, the Debye temperature, and rough estimates of the thermal conductivity", "method": {"name": "Christoffel's equation for sound, starting from the crystal as relaxed in LDA", "program": "dft", "run_in": "LDA", "by_quantity": ["Debye temperature, longitudinal speed of sound, transverse speed of sound: LDA, from the elastic constants"], "in_general": "The elastic constants, from strained cells in the ground state's own method, give the speeds and the Debye temperature. Cahill's model gives the conductivity of a glass, and Slack's formula a rough one for the crystal, with no scattering calculated and the anharmonicity guessed from Poisson's ratio. In our test on 51 measured crystals, with r²SCAN's elastic constants, Slack's was typically off by a factor of 2.6, either way. The ground state's own program gives the stresses. Our own scripts fit the elastic constants to them, and apply the published formulas."}, "structure": {"cell": {"a": 4.16}, "sites": [["Mg", "4a", 0, 0, 0], ["O", "4b", 0.5, 0.5, 0.5]], "relaxed_in": "LDA", "starting_structure": "a measured one from the Crystallography Open Database"}, "values": {"longitudinal_sound_speed_of_a_polycrystal_in_km/s": 9.77, "shear_sound_speed_of_a_polycrystal_in_km/s": 6.06, "Debye_mean_of_the_sound_speeds_in_km/s": 6.67, "highest_sound_speed_in_any_direction_in_km/s": 10.06, "lowest_sound_speed_in_any_direction_in_km/s": 5.56, "acoustic_impedance_of_a_polycrystal_in_MRayl": 36.3, "Debye_temperature_from_the_elastic_constants_in_K": 955, "least_lattice_thermal_conductivity_at_300_K_by_Cahill's_model_in_W/(m_K)": 1.75, "lattice_thermal_conductivity_at_300_K_by_Slack's_formula_in_W/(m_K)": 165.9}, "notes_on_the_results": {"notes": ["Sound, from the elastic constants by the DFT code's LDA: in a polycrystal 9.77 km/s lengthwise and 6.06 in shear, from a bulk modulus of 173 GPa, a shear modulus of 137 GPa and a density of 3.72 g/cm³. Its acoustic impedance is 36.3 MRayl.", "The three waves' speeds in km/s are 9.36, 6.42 and 6.42 along a. Over all directions they range from 5.56 to 10.06.", "Debye temperature: 955 K, from a mean speed of 6.67 km/s, which is over the single crystal's directions and weights the slowest waves most.", "Cahill's model gives 1.75 W/(m K) at 300 K for the conductivity that its lattice would have as a glass, which is roughly the least that it could have.", "Slack's formula gives 170 W/(m K) at 300 K, for 2 atoms in the primitive cell and a Grüneisen parameter of 1.24, which is only guessed from Poisson's ratio, 0.19. No scattering of phonons was calculated."]}, "run_times": {"this_calculation": ["LDA relaxation in a fixed cell for the elastic constants, 2 runs (2 atoms, 10×10×10 k-mesh, 1 step): 1 to 4 s each on 4 vCPUs (Intel Xeon)."]}}